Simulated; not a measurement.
{"material": "amorphous MgO on InAs", "family": "amorphous insulators on silicon, germanium and other cubic channels", "design": {"channel": "InAs", "host": "Mg", "guest": null, "share": 0.5, "nitrogen": 0}, "what": "one periodic stack of amorphous MgO and InAs(001), with two interfaces", "formula": "In48Mg98As40O110", "method": "A stack is periodic, with two abrupt interfaces on InAs(001), and has no native oxide, interlayer, hydrogen or fixed charge. Both of the channel's faces end in In. The insulator has just enough extra anions to take the electrons of the faces' cut bonds. The insulator was melted and quenched between the faces by the learned potential PET-MAD, with every mass set to 25 u, under restraints that keep the channel whole, its back bonds free of anions, the anions apart and the film unpolarised. Then r²SCAN relaxed it for up to about eight steps at one k-point, with the channel's inner planes held, and lined up the two sides by the potentials at their atoms. The insulator's edges are medians over 6 cells of the glass alone, which PET-MAD quenched and r²SCAN relaxed. They are from PBE0 with 1/ε∞ of exact exchange, in one snapshot of PET-MAD's zero-point and 300 K vibrations. The channel's edges are HSE06's at r²SCAN's lattice, with the valence edge raised as spin–orbit coupling raises r²SCAN's. The code is our DFT code, but for the channel's lattice and spin–orbit shift and the glass's ε∞, which are VASP's.", "check_against_measurements": {"summary": "This method failed its check, against internal photoemission from one group on 12 channels and photoemission from seven groups on silicon. Between channels, a change in the insulator's conduction edge over the channel's valence edge was 0.68 eV off (root mean square), where 0.5 was allowed and predicting no change gives 0.70. A change of insulator was 0.69 eV off for electrons, against 0.64, and 0.87 for holes, against 0.92. Without silica, both were about twice as far off as predicting no change. Against internal photoemission, the conduction edges of insulators other than silica lay 0.5 eV too low on silicon, on average, and 0.5 eV too high on germanium. Barriers for holes were 0.7 eV too high on average, and Al₂O₃'s and HfO₂'s on silicon 0.9 to 2.3 eV too high. Nine of the alloy channels weren't compared, SiGe among them. The channel's gap, which the barrier for electrons subtracts, is unchecked, as are the density, the permittivity and the bonds.", "properties": {}}, "caveats": ["The potential feels no long-range field, and it sets where the ions near the interface end up, and so the interface's dipole. Melting eight pairs again in r²SCAN moved their mean barriers by up to 0.7 eV, and the standard errors leave that out.", "A stack has a gap if r²SCAN gives it over 0.3 eV at its one k-point. The others are averaged in, and the mean is unsound if they are the majority.", "By our own rule, a cell is partly crystallised if its cations' strongest Bragg peak is over half a perfect crystal's. Glassy ones have 0.15 to 0.4 of it, and some lie between.", "The hybrid's gaps of these glasses can miss those of real films by about 2 eV either way. Silica's is 9.9 eV against a measured 8.9 (Afanas'ev and Stesmans, 2000)."], "this_stack": {"electron_barrier_ev": 2.695, "hole_barrier_ev": 2.729, "r2scan_gap_at_one_k_point_ev": 1.119}, "mean_of_all_stacks": {"electron_barrier_ev": 2.989, "hole_barrier_ev": 2.435, "percent_with_a_gap": 100.0}, "partly_crystallised": false, "strongest_bragg_peak_of_the_cations": 0.142, "mean_atom_of_the_channel_faces": {"bonds_to_insulator_anions": 2.25, "bonds_to_insulator_cations": 0.75, "bonds_along_the_face": 0.0, "share_with_under_four_bonds": 0.0}, "largest_force_left_ev_angstrom": 0.088, "quench_ps": 14.7, "structure_from_learned_potential": {"lattice_angstrom": [[12.219, 0.0, 0.0], [0.0, 12.219, 0.0], [0.0, 0.0, 33.835]], "sites_fractional": [["In", 0.9883, 0.0166, 0.4365], ["In", 0.2968, 0.2942, 0.4557], ["In", 0.0188, 0.5218, 0.4412], ["In", 0.2317, 0.7658, 0.4624], ["In", 0.4795, 0.9916, 0.4602], ["In", 0.7912, 0.3301, 0.4629], ["In", 0.4909, 0.5203, 0.4447], ["In", 0.7849, 0.7815, 0.4526], ["As", 0.1431, 0.3756, 0.4067], ["As", 0.3855, 0.1358, 0.4116], ["As", 0.1336, 0.8853, 0.4055], ["As", 0.3633, 0.6521, 0.4069], ["As", 0.6317, 0.3869, 0.4083], ["As", 0.8627, 0.1642, 0.4078], ["As", 0.6263, 0.8853, 0.4131], ["As", 0.8755, 0.6383, 0.4031], ["In", 0.0077, 0.2558, 0.361], ["In", 0.2589, 0.0095, 0.3616], ["In", 0.0085, 0.7586, 0.3601], ["In", 0.2589, 0.5094, 0.361], ["In", 0.5099, 0.2568, 0.3619], ["In", 0.7513, 0.0098, 0.3639], ["In", 0.5066, 0.7581, 0.3627], ["In", 0.7525, 0.5053, 0.3601], ["As", 0.125, 0.125, 0.316], ["As", 0.375, 0.375, 0.316], ["As", 0.125, 0.625, 0.316], ["As", 0.375, 0.875, 0.316], ["As", 0.625, 0.125, 0.316], ["As", 0.875, 0.375, 0.316], ["As", 0.625, 0.625, 0.316], ["As", 0.875, 0.875, 0.316], ["In", 0.0, 0.0, 0.2708], ["In", 0.25, 0.25, 0.2708], ["In", 0.0, 0.5, 0.2708], ["In", 0.25, 0.75, 0.2708], ["In", 0.5, 0.0, 0.2708], ["In", 0.75, 0.25, 0.2708], ["In", 0.5, 0.5, 0.2708], ["In", 0.75, 0.75, 0.2708], ["As", 0.125, 0.375, 0.2257], ["As", 0.375, 0.125, 0.2257], ["As", 0.125, 0.875, 0.2257], ["As", 0.375, 0.625, 0.2257], ["As", 0.625, 0.375, 0.2257], ["As", 0.875, 0.125, 0.2257], ["As", 0.625, 0.875, 0.2257], ["As", 0.875, 0.625, 0.2257], ["In", 0.0, 0.25, 0.1806], ["In", 0.25, 0.0, 0.1806], ["In", 0.0, 0.75, 0.1806], ["In", 0.25, 0.5, 0.1806], ["In", 0.5, 0.25, 0.1806], ["In", 0.75, 0.0, 0.1806], ["In", 0.5, 0.75, 0.1806], ["In", 0.75, 0.5, 0.1806], ["As", 0.125, 0.125, 0.1354], ["As", 0.375, 0.375, 0.1354], ["As", 0.125, 0.625, 0.1354], ["As", 0.375, 0.875, 0.1354], ["As", 0.625, 0.125, 0.1354], ["As", 0.875, 0.375, 0.1354], ["As", 0.625, 0.625, 0.1354], ["As", 0.875, 0.875, 0.1354], ["In", 1.0, 0.0005, 0.0905], ["In", 0.2509, 0.2472, 0.0901], ["In", 0.9999, 0.4954, 0.0908], ["In", 0.2548, 0.75, 0.0904], ["In", 0.4984, 0.9973, 0.0901], ["In", 0.7553, 0.2507, 0.0914], ["In", 0.5015, 0.4997, 0.0891], ["In", 0.7417, 0.758, 0.0911], ["As", 0.123, 0.3692, 0.0445], ["As", 0.3632, 0.1071, 0.0446], ["As", 0.1342, 0.8802, 0.0457], ["As", 0.3795, 0.629, 0.0424], ["As", 0.6341, 0.3734, 0.0449], ["As", 0.879, 0.1296, 0.0449], ["As", 0.6199, 0.8751, 0.0398], ["As", 0.8599, 0.6193, 0.0499], ["In", 0.0327, 0.2196, 0.9974], ["In", 0.2464, 0.9868, 0.9875], ["In", 0.0026, 0.737, 0.0147], ["In", 0.2277, 0.5187, 0.0036], ["In", 0.4989, 0.2347, 0.01], ["In", 0.7182, 0.0416, 0.0031], ["In", 0.5233, 0.7247, 0.9925], ["In", 0.744, 0.5108, 0.9968], ["Mg", 0.0051, 0.5499, 0.936], ["Mg", 0.8528, 0.8697, 0.9425], ["Mg", 0.1936, 0.1179, 0.6943], ["Mg", 0.793, 0.8505, 0.642], ["Mg", 0.8996, 0.7946, 0.7424], ["Mg", 0.6076, 0.7914, 0.8945], ["O", 0.3324, 0.8203, 0.7667], ["Mg", 0.0811, 0.0196, 0.755], ["O", 0.8979, 0.8203, 0.6851], ["O", 0.4829, 0.7475, 0.9324], ["O", 0.4485, 0.4634, 0.8907], ["O", 0.2469, 0.5622, 0.7494], ["Mg", 0.5166, 0.5213, 0.6894], ["O", 0.8955, 0.9001, 0.4671], ["O", 0.836, 0.0099, 0.6402], ["O", 0.7337, 0.7925, 0.7491], ["O", 0.9106, 0.6257, 0.7345], ["O", 0.0659, 0.8085, 0.8706], ["O", 0.6831, 0.4176, 0.4989], ["O", 0.4495, 0.6029, 0.8071], ["Mg", 0.3181, 0.5411, 0.5198], ["Mg", 0.2744, 0.2321, 0.6337], ["O", 0.5509, 0.2708, 0.5479], ["Mg", 0.5289, 0.3418, 0.7732], ["Mg", 0.2008, 0.5854, 0.6944], ["O", 0.8473, 0.5084, 0.9466], ["O", 0.5347, 0.6302, 0.6299], ["Mg", 0.7317, 0.1369, 0.6306], ["Mg", 0.3398, 0.036, 0.6032], ["Mg", 0.8616, 0.0134, 0.5828], ["Mg", 0.0058, 0.439, 0.5328], ["Mg", 0.512, 0.8132, 0.6201], ["O", 0.2037, 0.3549, 0.6087], ["Mg", 0.4013, 0.8168, 0.7121], ["Mg", 0.3674, 0.3651, 0.9277], ["Mg", 0.3082, 0.1943, 0.7644], ["Mg", 0.5378, 0.9986, 0.6603], ["Mg", 0.2401, 0.3068, 0.8336], ["O", 0.6937, 0.3563, 0.9006], ["Mg", 0.7564, 0.9989, 0.8816], ["O", 0.2384, 0.0595, 0.7451], ["Mg", 0.8626, 0.3619, 0.9135], ["Mg", 0.0367, 0.8493, 0.8108], ["Mg", 0.7319, 0.8161, 0.8055], ["O", 0.9126, 0.9457, 0.8945], ["O", 0.2014, 0.3123, 0.7733], ["Mg", 0.5723, 0.9543, 0.5605], ["Mg", 0.4258, 0.1796, 0.5381], ["O", 0.6664, 0.5618, 0.7015], ["O", 0.6239, 0.6006, 0.9679], ["Mg", 0.3596, 0.4409, 0.615], ["Mg", 0.6746, 0.1907, 0.7085], ["Mg", 0.6947, 0.6356, 0.6482], ["O", 0.7234, 0.9645, 0.825], ["Mg", 0.1989, 0.8136, 0.6462], ["Mg", 0.776, 0.335, 0.7783], ["O", 0.1661, 0.5063, 0.5456], ["Mg", 0.7691, 0.0581, 0.7832], ["O", 0.4817, 0.9707, 0.6077], ["O", 0.889, 0.7827, 0.8121], ["O", 0.3611, 0.8157, 0.6526], ["O", 0.6482, 0.5914, 0.8787], ["O", 0.583, 0.1531, 0.6599], ["Mg", 0.7341, 0.4714, 0.8499], ["Mg", 0.7559, 0.3652, 0.5499], ["O", 0.5954, 0.9541, 0.8942], ["O", 0.9077, 0.6198, 0.8701], ["O", 0.2467, 0.2843, 0.8999], ["Mg", 0.898, 0.5617, 0.6051], ["O", 0.8021, 0.2273, 0.516], ["Mg", 0.0027, 0.4195, 0.8469], ["O", 0.0075, 0.1091, 0.795], ["Mg", 0.5378, 0.2394, 0.6093], ["O", 0.0339, 0.4173, 0.9043], ["O", 0.5847, 0.7845, 0.8304], ["Mg", 0.6097, 0.2617, 0.9331], ["O", 0.2759, 0.4719, 0.9504], ["O", 0.6401, 0.3679, 0.8197], ["O", 0.9802, 0.7905, 0.9567], ["O", 0.1218, 0.8189, 0.5122], ["O", 0.9264, 0.3352, 0.7468], ["Mg", 0.9561, 0.1795, 0.5219], ["Mg", 0.4239, 0.7646, 0.8123], ["O", 0.5265, 0.6017, 0.5006], ["Mg", 0.7388, 0.4145, 0.6947], ["O", 0.3877, 0.4217, 0.4836], ["Mg", 0.9933, 0.4836, 0.7427], ["Mg", 0.9123, 0.0966, 0.9219], ["Mg", 0.5649, 0.9468, 0.8376], ["O", 0.0401, 0.8659, 0.7538], ["O", 0.6506, 0.5118, 0.5648], ["O", 0.1834, 0.7452, 0.5917], ["O", 0.7646, 0.7806, 0.9074], ["Mg", 0.2518, 0.3955, 0.7287], ["O", 0.0728, 0.2854, 0.5368], ["O", 0.9786, 0.6469, 0.5604], ["O", 0.2883, 0.2622, 0.691], ["Mg", 0.1284, 0.7351, 0.9418], ["Mg", 0.1756, 0.1071, 0.5224], ["O", 0.4337, 0.6555, 0.7062], ["Mg", 0.5272, 0.4183, 0.5271], ["O", 0.2296, 0.9985, 0.5619], ["O", 0.1484, 0.7321, 0.6948], ["O", 0.4672, 0.2044, 0.7468], ["O", 0.3777, 0.873, 0.4837], ["Mg", 0.5274, 0.6166, 0.5707], ["O", 0.7615, 0.7074, 0.5067], ["Mg", 0.0736, 0.9352, 0.9045], ["Mg", 0.9913, 0.6863, 0.6815], ["Mg", 0.6557, 0.8923, 0.7149], ["O", 0.3633, 0.8315, 0.8594], ["O", 0.7925, 0.2512, 0.6757], ["Mg", 0.0264, 0.2687, 0.5919], ["O", 0.2754, 0.5534, 0.6433], ["O", 0.1314, 0.6175, 0.4699], ["O", 0.8054, 0.7062, 0.6129], ["Mg", 0.7806, 0.6223, 0.9102], ["O", 0.82, 0.149, 0.8804], ["O", 0.5283, 0.0582, 0.5162], ["O", 0.905, 0.4051, 0.5773], ["O", 0.7721, 0.483, 0.6417], ["O", 0.0956, 0.617, 0.9847], ["Mg", 0.517, 0.0658, 0.923], ["O", 0.9924, 0.3008, 0.6461], ["O", 0.4181, 0.331, 0.8224], ["Mg", 0.8386, 0.7372, 0.5547], ["O", 0.3653, 0.025, 0.9359], ["O", 0.4843, 0.3213, 0.9599], ["Mg", 0.7436, 0.6317, 0.743], ["Mg", 0.842, 0.3419, 0.6284], ["O", 0.6637, 0.3339, 0.7362], ["O", 0.2245, 0.4724, 0.844], ["O", 0.7851, 0.197, 0.803], ["O", 0.033, 0.573, 0.6391], ["Mg", 0.9668, 0.9655, 0.6724], ["Mg", 0.4561, 0.7498, 0.5091], ["Mg", 0.662, 0.1571, 0.5338], ["O", 0.1659, 0.9459, 0.8178], ["O", 0.1006, 0.0918, 0.8938], ["Mg", 0.1604, 0.5884, 0.6004], ["Mg", 0.5325, 0.5717, 0.9193], ["Mg", 0.0284, 0.7919, 0.5894], ["O", 0.5272, 0.7846, 0.5612], ["Mg", 0.8921, 0.6195, 0.808], ["Mg", 0.3871, 0.6616, 0.6515], ["O", 0.066, 0.9002, 0.6322], ["Mg", 0.6003, 0.6252, 0.8247], ["Mg", 0.2455, 0.1308, 0.9198], ["O", 0.1618, 0.1288, 0.9725], ["O", 0.8556, 0.3667, 0.85], ["O", 0.1316, 0.6164, 0.9064], ["O", 0.4979, 0.386, 0.6457], ["O", 0.3044, 0.6979, 0.5191], ["Mg", 0.3066, 0.9773, 0.7908], ["Mg", 0.7255, 0.253, 0.8537], ["Mg", 0.0663, 0.6517, 0.858], ["O", 0.0154, 0.5161, 0.8015], ["Mg", 0.215, 0.3462, 0.5495], ["O", 0.9262, 0.4297, 0.4822], ["Mg", 0.0504, 0.2635, 0.7786], ["O", 0.9885, 0.1154, 0.5778], ["O", 0.9551, 0.2411, 0.9429], ["O", 0.7038, 0.0504, 0.5745], ["O", 0.9165, 0.8778, 0.5607], ["O", 0.0308, 0.0939, 0.704], ["O", 0.2093, 0.8721, 0.9386], ["Mg", 0.899, 0.7924, 0.8719], ["Mg", 0.4501, 0.2898, 0.6964], ["Mg", 0.1095, 0.0276, 0.6024], ["Mg", 0.3818, 0.4873, 0.8393], ["Mg", 0.4003, 0.5763, 0.7533], ["O", 0.6822, 0.0481, 0.7364], ["Mg", 0.1107, 0.6589, 0.5246], ["O", 0.4129, 0.4913, 0.5644], ["Mg", 0.5203, 0.0554, 0.7518], ["Mg", 0.132, 0.0952, 0.8353], ["O", 0.1457, 0.7071, 0.8093], ["O", 0.4653, 0.0266, 0.8051], ["Mg", 0.3656, 0.8641, 0.9152], ["O", 0.7387, 0.5796, 0.7993], ["O", 0.7049, 0.2882, 0.6018], ["Mg", 0.2481, 0.8373, 0.5468], ["O", 0.0417, 0.0634, 0.4955], ["O", 0.3873, 0.1912, 0.5958], ["Mg", 0.9941, 0.9092, 0.5112], ["Mg", 0.5371, 0.3522, 0.8643], ["Mg", 0.0813, 0.2613, 0.9015], ["Mg", 0.0935, 0.4203, 0.6511], ["Mg", 0.2147, 0.8159, 0.8458], ["Mg", 0.9175, 0.1885, 0.8354], ["O", 0.499, 0.9413, 0.7133], ["O", 0.2197, 0.0847, 0.6392], ["Mg", 0.9431, 0.2325, 0.6959], ["O", 0.4353, 0.4288, 0.7304], ["O", 0.6383, 0.8544, 0.6575], ["O", 0.2807, 0.1473, 0.8232], ["O", 0.5331, 0.1936, 0.8835], ["Mg", 0.6336, 0.4365, 0.6141], ["Mg", 0.1776, 0.7662, 0.7529], ["O", 0.2848, 0.2247, 0.5141], ["O", 0.1135, 0.4531, 0.7054], ["Mg", 0.1924, 0.4718, 0.9016], ["Mg", 0.6854, 0.5727, 0.5104], ["Mg", 0.4335, 0.1652, 0.8361], ["Mg", 0.1714, 0.5499, 0.7976], ["O", 0.6009, 0.1326, 0.9706], ["O", 0.0657, 0.2704, 0.8405], ["O", 0.8064, 0.0128, 0.9544]]}, "structure_after_r2scan": {"lattice_angstrom": [[12.219, 0.0, 0.0], [0.0, 12.219, 0.0], [0.0, 0.0, 33.835]], "sites_fractional": [["In", 0.9802, 0.0055, 0.4373], ["In", 0.2911, 0.2816, 0.4553], ["In", 0.0165, 0.5078, 0.4408], ["In", 0.2253, 0.7543, 0.4633], ["In", 0.4749, 0.9791, 0.4589], ["In", 0.7834, 0.3186, 0.463], ["In", 0.4826, 0.5109, 0.4445], ["In", 0.778, 0.769, 0.4521], ["As", 0.1405, 0.3647, 0.4057], ["As", 0.3842, 0.1282, 0.4109], ["As", 0.1302, 0.8799, 0.4065], ["As", 0.3577, 0.6451, 0.4064], ["As", 0.6273, 0.382, 0.4082], ["As", 0.8566, 0.1547, 0.4077], ["As", 0.6243, 0.878, 0.4119], ["As", 0.8757, 0.6298, 0.4033], ["In", 0.0012, 0.2491, 0.3614], ["In", 0.2546, 0.0053, 0.3624], ["In", 0.0058, 0.7553, 0.3609], ["In", 0.2543, 0.5036, 0.3614], ["In", 0.5065, 0.2534, 0.3622], ["In", 0.7477, 0.0039, 0.3638], ["In", 0.502, 0.7525, 0.3632], ["In", 0.7487, 0.5013, 0.3606], ["As", 0.125, 0.125, 0.316], ["As", 0.375, 0.375, 0.316], ["As", 0.125, 0.625, 0.316], ["As", 0.375, 0.875, 0.316], ["As", 0.625, 0.125, 0.316], ["As", 0.875, 0.375, 0.316], ["As", 0.625, 0.625, 0.316], ["As", 0.875, 0.875, 0.316], ["In", 0.0, 0.0, 0.2708], ["In", 0.25, 0.25, 0.2708], ["In", 0.0, 0.5, 0.2708], ["In", 0.25, 0.75, 0.2708], ["In", 0.5, 0.0, 0.2708], ["In", 0.75, 0.25, 0.2708], ["In", 0.5, 0.5, 0.2708], ["In", 0.75, 0.75, 0.2708], ["As", 0.125, 0.375, 0.2257], ["As", 0.375, 0.125, 0.2257], ["As", 0.125, 0.875, 0.2257], ["As", 0.375, 0.625, 0.2257], ["As", 0.625, 0.375, 0.2257], ["As", 0.875, 0.125, 0.2257], ["As", 0.625, 0.875, 0.2257], ["As", 0.875, 0.625, 0.2257], ["In", 0.0, 0.25, 0.1806], ["In", 0.25, 0.0, 0.1806], ["In", 0.0, 0.75, 0.1806], ["In", 0.25, 0.5, 0.1806], ["In", 0.5, 0.25, 0.1806], ["In", 0.75, 0.0, 0.1806], ["In", 0.5, 0.75, 0.1806], ["In", 0.75, 0.5, 0.1806], ["As", 0.125, 0.125, 0.1354], ["As", 0.375, 0.375, 0.1354], ["As", 0.125, 0.625, 0.1354], ["As", 0.375, 0.875, 0.1354], ["As", 0.625, 0.125, 0.1354], ["As", 0.875, 0.375, 0.1354], ["As", 0.625, 0.625, 0.1354], ["As", 0.875, 0.875, 0.1354], ["In", 0.0002, 0.9992, 0.0901], ["In", 0.2523, 0.2448, 0.0893], ["In", 0.9991, 0.495, 0.0899], ["In", 0.2561, 0.7473, 0.0894], ["In", 0.4991, 0.9951, 0.0892], ["In", 0.7537, 0.2515, 0.0918], ["In", 0.4994, 0.4993, 0.0885], ["In", 0.7426, 0.7567, 0.0903], ["As", 0.1156, 0.3593, 0.0443], ["As", 0.3587, 0.0986, 0.0435], ["As", 0.1313, 0.8746, 0.0449], ["As", 0.3739, 0.6215, 0.0397], ["As", 0.6262, 0.3654, 0.0443], ["As", 0.8774, 0.1298, 0.0462], ["As", 0.617, 0.8678, 0.0385], ["As", 0.8577, 0.617, 0.0481], ["In", 0.031, 0.2045, 0.9957], ["In", 0.2444, 0.9715, 0.9856], ["In", 0.0004, 0.7343, 0.0113], ["In", 0.2166, 0.5085, 0.0027], ["In", 0.4965, 0.2217, 0.0078], ["In", 0.7195, 0.0361, 0.0047], ["In", 0.5222, 0.713, 0.9902], ["In", 0.7383, 0.4993, 0.9979], ["Mg", 0.9916, 0.5335, 0.9319], ["Mg", 0.8392, 0.8542, 0.9434], ["Mg", 0.1769, 0.0986, 0.6938], ["Mg", 0.7781, 0.8324, 0.6416], ["Mg", 0.8832, 0.7684, 0.7403], ["Mg", 0.6, 0.7724, 0.8941], ["O", 0.3173, 0.8028, 0.7669], ["Mg", 0.066, 0.9966, 0.756], ["O", 0.8845, 0.796, 0.6831], ["O", 0.4734, 0.7313, 0.9307], ["O", 0.4277, 0.4461, 0.8905], ["O", 0.2366, 0.5306, 0.7501], ["Mg", 0.5036, 0.5005, 0.6902], ["O", 0.887, 0.8883, 0.4671], ["O", 0.823, 0.9913, 0.6406], ["O", 0.7199, 0.7682, 0.7477], ["O", 0.8938, 0.5999, 0.731], ["O", 0.0504, 0.7907, 0.8703], ["O", 0.6753, 0.4058, 0.4984], ["O", 0.432, 0.5828, 0.808], ["Mg", 0.3016, 0.5301, 0.5182], ["Mg", 0.2613, 0.2169, 0.6338], ["O", 0.5398, 0.2552, 0.5462], ["Mg", 0.5173, 0.3214, 0.7729], ["Mg", 0.1919, 0.5655, 0.6963], ["O", 0.8399, 0.4884, 0.9482], ["O", 0.5197, 0.616, 0.6296], ["Mg", 0.7178, 0.1193, 0.632], ["Mg", 0.3242, 0.0213, 0.6029], ["Mg", 0.8477, 0.996, 0.5835], ["Mg", 0.9947, 0.419, 0.5325], ["Mg", 0.4979, 0.7965, 0.6205], ["O", 0.1898, 0.3402, 0.6086], ["Mg", 0.3891, 0.7989, 0.7135], ["Mg", 0.351, 0.3434, 0.9282], ["Mg", 0.2961, 0.1694, 0.7626], ["Mg", 0.5223, 0.9819, 0.6612], ["Mg", 0.2249, 0.2814, 0.8316], ["O", 0.6961, 0.3414, 0.9004], ["Mg", 0.7487, 0.9837, 0.8746], ["O", 0.2239, 0.0358, 0.7436], ["Mg", 0.8571, 0.3425, 0.9161], ["Mg", 0.0141, 0.8295, 0.8107], ["Mg", 0.7178, 0.7909, 0.8039], ["O", 0.8906, 0.9257, 0.8933], ["O", 0.1835, 0.281, 0.7714], ["Mg", 0.5591, 0.9384, 0.5616], ["Mg", 0.4147, 0.1631, 0.5375], ["O", 0.653, 0.5409, 0.7003], ["O", 0.6196, 0.5857, 0.9659], ["Mg", 0.3479, 0.4259, 0.6151], ["Mg", 0.6637, 0.1738, 0.71], ["Mg", 0.6814, 0.6186, 0.6481], ["O", 0.7133, 0.9415, 0.8204], ["Mg", 0.1838, 0.7932, 0.6474], ["Mg", 0.7631, 0.3171, 0.7815], ["O", 0.1509, 0.4907, 0.5443], ["Mg", 0.7749, 0.0362, 0.7804], ["O", 0.4657, 0.9549, 0.6082], ["O", 0.872, 0.7552, 0.8139], ["O", 0.3461, 0.7981, 0.6535], ["O", 0.6334, 0.5703, 0.8789], ["O", 0.5673, 0.1374, 0.6609], ["Mg", 0.7183, 0.4458, 0.8514], ["Mg", 0.7388, 0.3465, 0.5497], ["O", 0.593, 0.9368, 0.8924], ["O", 0.8951, 0.5972, 0.8735], ["O", 0.234, 0.2616, 0.8977], ["Mg", 0.8812, 0.5429, 0.6032], ["O", 0.7889, 0.2116, 0.5147], ["Mg", 0.9918, 0.3951, 0.8435], ["O", 0.9753, 0.0835, 0.7938], ["Mg", 0.5244, 0.2223, 0.6095], ["O", 0.017, 0.3956, 0.9013], ["O", 0.5709, 0.7631, 0.8306], ["Mg", 0.6071, 0.2488, 0.9317], ["O", 0.2517, 0.4429, 0.9506], ["O", 0.618, 0.3516, 0.821], ["O", 0.9815, 0.7895, 0.953], ["O", 0.1106, 0.8028, 0.5105], ["O", 0.9131, 0.3113, 0.7462], ["Mg", 0.9414, 0.1637, 0.5228], ["Mg", 0.4078, 0.7454, 0.8124], ["O", 0.5152, 0.5889, 0.5], ["Mg", 0.7288, 0.3954, 0.695], ["O", 0.3786, 0.4116, 0.4817], ["Mg", 0.9769, 0.4616, 0.7428], ["Mg", 0.9019, 0.078, 0.9212], ["Mg", 0.5566, 0.9264, 0.8359], ["O", 0.0176, 0.8453, 0.7531], ["O", 0.6322, 0.4938, 0.5647], ["O", 0.1642, 0.7258, 0.5919], ["O", 0.7522, 0.7557, 0.9116], ["Mg", 0.2338, 0.3714, 0.7288], ["O", 0.0657, 0.2642, 0.537], ["O", 0.9587, 0.6299, 0.5581], ["O", 0.2766, 0.2418, 0.6911], ["Mg", 0.1258, 0.7157, 0.9392], ["Mg", 0.1595, 0.1016, 0.5239], ["O", 0.4198, 0.6355, 0.7074], ["Mg", 0.5131, 0.4041, 0.527], ["O", 0.2138, 0.9831, 0.5612], ["O", 0.1336, 0.7102, 0.6957], ["O", 0.4571, 0.1823, 0.7467], ["O", 0.3773, 0.8532, 0.4773], ["Mg", 0.5105, 0.6007, 0.571], ["O", 0.7476, 0.6944, 0.5052], ["Mg", 0.0521, 0.909, 0.9088], ["Mg", 0.9771, 0.6597, 0.6813], ["Mg", 0.6456, 0.8729, 0.7143], ["O", 0.3451, 0.8192, 0.8576], ["O", 0.7781, 0.2338, 0.675], ["Mg", 0.0176, 0.2501, 0.5923], ["O", 0.263, 0.5372, 0.6436], ["O", 0.1306, 0.602, 0.4697], ["O", 0.7892, 0.6898, 0.6112], ["Mg", 0.7613, 0.5979, 0.9133], ["O", 0.8052, 0.1342, 0.8809], ["O", 0.5165, 0.0407, 0.5159], ["O", 0.8907, 0.3844, 0.5756], ["O", 0.7607, 0.4651, 0.6406], ["O", 0.0864, 0.6077, 0.9826], ["Mg", 0.5155, 0.0489, 0.9219], ["O", 0.9787, 0.2832, 0.6457], ["O", 0.3975, 0.3085, 0.8219], ["Mg", 0.8234, 0.7237, 0.5537], ["O", 0.3611, 0.0102, 0.9336], ["O", 0.4774, 0.3051, 0.9568], ["Mg", 0.7291, 0.6071, 0.7429], ["Mg", 0.8287, 0.3228, 0.6275], ["O", 0.6541, 0.3171, 0.7372], ["O", 0.2036, 0.4472, 0.8418], ["O", 0.7545, 0.1726, 0.8031], ["O", 0.0175, 0.5553, 0.6362], ["Mg", 0.9527, 0.9439, 0.6734], ["Mg", 0.4477, 0.7381, 0.5091], ["Mg", 0.6504, 0.1394, 0.5334], ["O", 0.1435, 0.9276, 0.8136], ["O", 0.0844, 0.0659, 0.8945], ["Mg", 0.1495, 0.5687, 0.6001], ["Mg", 0.5177, 0.5525, 0.919], ["Mg", 0.0075, 0.7687, 0.5928], ["O", 0.5166, 0.7702, 0.5612], ["Mg", 0.8723, 0.5936, 0.812], ["Mg", 0.3748, 0.6447, 0.653], ["O", 0.0533, 0.8817, 0.633], ["Mg", 0.5835, 0.6019, 0.8254], ["Mg", 0.2334, 0.1078, 0.9173], ["O", 0.1594, 0.1138, 0.9713], ["O", 0.8416, 0.3471, 0.8388], ["O", 0.1228, 0.5957, 0.9042], ["O", 0.4842, 0.3688, 0.6448], ["O", 0.2969, 0.6885, 0.5198], ["Mg", 0.2925, 0.9596, 0.7915], ["Mg", 0.6961, 0.2264, 0.8537], ["Mg", 0.0523, 0.6339, 0.8571], ["O", 0.0003, 0.5012, 0.8008], ["Mg", 0.2062, 0.3333, 0.5497], ["O", 0.9233, 0.4124, 0.4803], ["Mg", 0.033, 0.2338, 0.7763], ["O", 0.9739, 0.0982, 0.5776], ["O", 0.9485, 0.2218, 0.9422], ["O", 0.6906, 0.0334, 0.5745], ["O", 0.9056, 0.8614, 0.5611], ["O", 0.0156, 0.0748, 0.7044], ["O", 0.2052, 0.8541, 0.9382], ["Mg", 0.8828, 0.7688, 0.874], ["Mg", 0.4388, 0.2681, 0.6964], ["Mg", 0.0936, 0.0082, 0.6025], ["Mg", 0.3604, 0.4666, 0.8385], ["Mg", 0.3879, 0.552, 0.7539], ["O", 0.6782, 0.0275, 0.7347], ["Mg", 0.0909, 0.644, 0.5239], ["O", 0.3938, 0.4752, 0.5631], ["Mg", 0.516, 0.0353, 0.7528], ["Mg", 0.1097, 0.0727, 0.8355], ["O", 0.1317, 0.6904, 0.8084], ["O", 0.4544, 0.0066, 0.805], ["Mg", 0.3564, 0.8482, 0.9134], ["O", 0.7211, 0.5606, 0.7994], ["O", 0.6901, 0.2697, 0.6015], ["Mg", 0.2284, 0.8189, 0.5492], ["O", 0.0297, 0.0505, 0.4956], ["O", 0.3733, 0.1759, 0.5949], ["Mg", 0.9847, 0.8959, 0.5122], ["Mg", 0.5124, 0.3342, 0.8631], ["Mg", 0.0688, 0.2388, 0.9], ["Mg", 0.0767, 0.4048, 0.6508], ["Mg", 0.196, 0.8033, 0.8446], ["Mg", 0.8925, 0.1786, 0.8337], ["O", 0.4892, 0.9214, 0.7143], ["O", 0.2029, 0.0711, 0.6382], ["Mg", 0.928, 0.2129, 0.6952], ["O", 0.4267, 0.4067, 0.7303], ["O", 0.6243, 0.8388, 0.6567], ["O", 0.2651, 0.1197, 0.8228], ["O", 0.5329, 0.1772, 0.8809], ["Mg", 0.6213, 0.4187, 0.6145], ["Mg", 0.1604, 0.7561, 0.7531], ["O", 0.276, 0.2123, 0.513], ["O", 0.0974, 0.4363, 0.7048], ["Mg", 0.1772, 0.4483, 0.8998], ["Mg", 0.6719, 0.5594, 0.5113], ["Mg", 0.4193, 0.1434, 0.8351], ["Mg", 0.1555, 0.5345, 0.7968], ["O", 0.6018, 0.1199, 0.9688], ["O", 0.0502, 0.2422, 0.839], ["O", 0.8256, 0.9972, 0.9626]]}, "definitions": "The barrier for holes is the channel's valence edge less the insulator's, and that for electrons is the insulator's conduction edge less the channel's. By our own rule, the glass's valence edge passes over one filled level for every 20 anions, which in oxides usually puts it 0.2 to 0.7 eV under the highest, and with nitrogen can put it further. Its conduction edge passes over up to as many empty levels that are spread over fewer than ten atoms.", "run_times": ["r²SCAN and HSE06 on the channel's crystal in our DFT code (8 atoms): 52 s on 16 vCPUs (AMD EPYC).", "melt, quench and vibrations of the glass with PET-MAD, 6 runs (132 atoms): 2,167 to 2,276 s each on 4 vCPUs (AMD EPYC).", "r²SCAN relaxation of the glass in our DFT code, 6 runs (132 atoms): 111 to 925 s each on 16 vCPUs (AMD EPYC, Intel Xeon).", "levels of the glass in our DFT code, once with HSE06 and twice with dielectric-dependent PBE0, 6 runs (132 atoms): 323 to 548 s each on 16 vCPUs (AMD EPYC).", "melt and quench of the insulator on the channel with PET-MAD, 10 runs (296 atoms): 781 to 3,601 s each on 16 vCPUs (AMD EPYC, Intel Xeon).", "r²SCAN relaxation of the stack in our DFT code, 10 runs (296 atoms): 312 to 749 s each on 16 vCPUs (AMD EPYC, Intel Xeon)."]}